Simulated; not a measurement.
{"formula": "ZnInGeAs3", "space_group": "Cm", "property": "Seebeck coefficient against doping and temperature", "of": {"carriers": "holes"}, "method": {"name": "Boltzmann equation at a constant relaxation time, on r²SCAN's bands with spin–orbit coupling and without rVV10", "program": "The DFT code and BoltzTraP2 26.3.1", "known_error": "In our tests on six undoped semimetals at 300 K, it had the wrong sign in four, and missed the measured coefficients by 9 to 177 μV/K. In later tests with the DFT code on ScAs and WSi₂, whose bands overlap by over 1 eV, it had the right signs, and missed their small coefficients by up to 7 μV/K. In our tests on 18 doped crystals with gaps under 1 eV in r²SCAN, it missed 76 measured coefficients by 24 μV/K in the median, and nine in ten by under 100."}, "notes": ["BoltzTraP2 interpolated the bands from 609 k-points that symmetry leaves distinct, and misses further points near the edges by about 2 meV.", "The undoped values hang on the gap, and the coefficient above all on the assumption that electrons and holes have the same relaxation time.", "Each mass is that of one parabolic band with as many holes and the same conductivity or Seebeck coefficient. Those are of the holes alone, and count the undoped crystal's own among them.", "The values without an axis are for grains of all orientations side by side. In so low a symmetry the axes are the conductivity's principal ones, which are found anew at each doping and temperature.", "While one sign of carrier conducts, the coefficient depends on how the relaxation time changes with energy, and not on its length. The second set of values has scattering in proportion to the density of states, which in doped crystals missed measurements by more, nearly always falling short, and sometimes had the wrong sign.", "Doping only moves the Fermi level in the static crystal's bands, which is crude at 10²¹ per cm³. Phonon drag and polarons are left out, and whether the crystal can be so doped or so heated isn't calculated."], "caution": "Some of these results are doubtful; see the notes after them.", "values": {"net_doping_per_cm3": [1e+18, 1e+19, 1e+20, 1e+21], "seebeck_coefficient_microvolt_per_K": {"300 K": [37, 167, 76, 32], "600 K": [-45, 63, 144, 63], "900 K": [-57, -18, 158, 91]}, "seebeck_coefficient_with_scattering_by_density_of_states_microvolt_per_K": {"300 K": [-102, -69, 14, 13], "600 K": [-44, -65, -14, 26], "900 K": [-38, -44, -45, 33]}, "seebeck_coefficient_by_axis_microvolt_per_K": {"best conducting": {"300 K": [73, 165, 70, 26], "600 K": [-24, 82, 135, 51], "900 K": [-58, -19, 148, 75]}, "second": {"300 K": [-4, 190, 86, 34], "600 K": [-53, 70, 156, 67], "900 K": [-38, 5, 177, 97]}, "third": {"300 K": [-95, 119, 96, 56], "600 K": [-132, -72, 175, 104], "900 K": [-87, -66, 170, 141]}}, "conductivity_over_relaxation_time_1e18_per_ohm_m_s": {"300 K": [0.5, 1.3, 7.9, 50], "600 K": [2.0, 2.0, 7.3, 50], "900 K": [4.6, 4.4, 7.4, 49]}, "conductivity_over_relaxation_time_by_axis_1e18_per_ohm_m_s": {"best conducting": {"300 K": [0.98, 3.0, 16, 87], "600 K": [3.6, 3.9, 15, 84], "900 K": [8.6, 8.4, 14, 81]}, "second": {"300 K": [0.33, 0.82, 6.3, 45], "600 K": [1.5, 1.5, 5.9, 45], "900 K": [3.4, 3.4, 6.1, 44]}, "third": {"300 K": [0.17, 0.24, 1.2, 18], "600 K": [0.78, 0.62, 1.4, 20], "900 K": [1.7, 1.6, 1.9, 21]}}, "undoped_seebeck_coefficient_microvolt_per_K": {"300 K": -45, "600 K": -57, "900 K": -61}, "undoped_seebeck_coefficient_with_scattering_by_density_of_states_microvolt_per_K": {"300 K": -75, "600 K": -41, "900 K": -38}, "undoped_seebeck_coefficient_by_axis_microvolt_per_K": {"best conducting": {"300 K": -9, "600 K": -37, "900 K": -62}, "second": {"300 K": -87, "600 K": -66, "900 K": -42}, "third": {"300 K": -136, "600 K": -136, "900 K": -89}}, "undoped_conductivity_over_relaxation_time_1e18_per_ohm_m_s": {"300 K": 0.52, "600 K": 2.0, "900 K": 4.6}, "undoped_conductivity_over_relaxation_time_by_axis_1e18_per_ohm_m_s": {"best conducting": {"300 K": 0.97, "600 K": 3.7, "900 K": 8.6}, "second": {"300 K": 0.38, "600 K": 1.5, "900 K": 3.5}, "third": {"300 K": 0.21, "600 K": 0.8, "900 K": 1.7}}, "undoped_carriers_of_each_sign_per_cm3": {"300 K": 9.3e+17, "600 K": 7.1e+18, "900 K": 2.2e+19}, "fermi_level_below_the_valence_band_top_eV": {"300 K": [-0.03, 0.02, 0.14, 0.41], "600 K": [-0.06, -0.02, 0.11, 0.4], "900 K": [-0.07, -0.05, 0.07, 0.39]}, "conductivity_mass_in_electron_masses": {"300 K": [0.19, 0.22, 0.36, 0.56], "600 K": [0.3, 0.31, 0.39, 0.57], "900 K": [0.39, 0.39, 0.43, 0.58]}, "seebeck_mass_in_electron_masses": {"300 K": [0.37, 0.39, 0.57, 1.1], "600 K": [0.52, 0.53, 0.66, 1.1], "900 K": [0.67, 0.68, 0.75, 1.1]}, "highest_power_factor_over_relaxation_time_1e10_W_per_m_K2_s": {"300 K": 5.6, "600 K": 20, "900 K": 40}, "doping_at_that_power_factor_per_cm3": {"300 K": 3e+20, "600 K": 6e+20, "900 K": 9e+20}, "seebeck_coefficient_at_that_power_factor_microvolt_per_K": {"300 K": 52, "600 K": 77, "900 K": 94}, "with_a_coefficient_of_at_least_100_microvolt_per_K": {"highest_power_factor_over_relaxation_time_1e10_W_per_m_K2_s": {"300 K": 4.5, "600 K": 19, "900 K": 40}, "doping_at_that_power_factor_per_cm3": {"300 K": 3e+19, "600 K": 3e+20, "900 K": 8e+20}, "seebeck_coefficient_at_that_power_factor_microvolt_per_K": {"300 K": 120, "600 K": 101, "900 K": 100}}, "gap_of_these_bands_eV": 0.02}, "structure": {"cell": {"a": 13.531, "b": 4.082, "c": 5.804, "beta": 115.29}, "sites": [["Zn", "2a", 0, 0, 0], ["In", "2a", 0.3321, 0, 0.3172], ["Ge", "2a", 0.662, 0, 0.6373], ["As", "2a", 0.1545, 0, 0.8793], ["As", "2a", 0.5065, 0, 0.229], ["As", "2a", 0.8328, 0, 0.5982]], "relaxed_in": "r²SCAN+rVV10", "starting_structure": "a calculated one from the Alexandria database"}, "ground_state": {"method": "r²SCAN+rVV10", "program": "dft", "energy_above_hull_meV_per_atom": 26, "magnetic_order": "none"}, "notes_on_the_results": {"notes": ["The undoped crystal's own electrons and holes change the coefficient by 10 μV/K or more up to 10¹⁹ per cm³ at 300 K, up to 10¹⁹ at 600 K and up to 10²⁰ at 900 K, and the second set's often at heavier doping and lower temperature too. Those values, of which some even have their sign reversed, hang on the gap, and on giving electrons and holes the same relaxation time. r²SCAN usually makes a gap too narrow. HSE06 gives these bands a gap of 0.25 eV.", "The bands have a gap of 0.02 eV, against a gap or overlap of under 0.05 eV without spin–orbit coupling. A narrow gap or an overlap can change much with the method, and these results with it.", "Within 0.3 eV of their top, the valence bands have maxima at a point near k = (0.08, 0, −0.01) (2 valleys) and at Γ (one valley, 0.17 eV lower). Here k is in the reciprocal axes of the conventional cell. Valleys with a barrier of under 15 meV between them count as one.", "If the real crystal has a gap, even HSE06 may leave it too narrow or closed, since the structure was relaxed without one, which can move the bonds that set it.", "The highest power factor is sought among the dopings of 10¹⁷ to 10²¹ per cm³ that give the coefficient the carriers' own sign, and leave the Fermi level within 0.5 eV of the gap. At 300, 600 and 900 K its coefficient is under 100 μV/K in size, so the carriers' own conduction of heat would leave a poor thermoelectric.", "The remaining notes are on the crystal's structure and ground state.", "The ground state's bands, in r²SCAN+rVV10, touch or overlap only slightly, and that functional can close a real gap."]}, "run_times": {"this_property": ["r²SCAN single point, 2 runs (6 atoms): 9 s (64 k-points) and 33 s (576 k-points) on 4 vCPUs.", "r²SCAN single point with band energies, 2 runs (6 atoms, 320 k-points): 16 s (bands at 414 k-points) and 26 s (bands at 1,353 k-points) on 16 vCPUs (AMD EPYC).", "r²SCAN single point with band energies (6 atoms, 320 k-points, bands at 15 k-points): 12 s on 4 vCPUs (AMD EPYC).", "r²SCAN+SOC single point with band energies, 4 runs (6 atoms, 360 k-points): from 26 s (bands at 70 k-points) to 56 s (bands at 193 k-points) on 16 vCPUs (AMD EPYC), summing to 2.7 min.", "BoltzTraP2, band interpolation and Boltzmann transport (6 atoms, 8 bands, 609 irreducible k-points): 41 s on 4 vCPUs (AMD EPYC).", "BoltzTraP2, band interpolation and search for valleys (6 atoms, 8 bands, 609 irreducible k-points): 36 s on 4 vCPUs (AMD EPYC).", "Together these used 63 vCPU-minutes."]}}